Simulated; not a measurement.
{"formula": "Cs3Sb", "space_group": "Fm-3m", "property": "surface energy and band edges", "of": {"face": "(1 1 1)", "termination": "half a plane of Cs, with Cs at 1.31 Å and Sb at 2.62 Å beneath it as cut"}, "method": {"name": "r²SCAN+rVV10 on a slab", "program": "dft"}, "notes": ["The cut leaves half of one plane on each side, and a face that ends in a whole plane can have very different values.", "The cut breaks 5.6 Cs–Sb (3.93 Å) bonds per nm², besides 19.6 Cs–Cs (3.93 to 4.54 Å) and 8.4 Cs–Sb (4.54 Å) contacts, for the two new faces together.", "The slab is bare and stoichiometric. A learned potential (PET-OMat) chose its cut and starting positions, from which r²SCAN+rVV10 relaxed it, with its middle held.", "The values leave out spin–orbit coupling.", "The remaining notes are on the crystal's structure and ground state.", "The gap in r²SCAN+rVV10 is typically 20 to 30% too narrow, by our tests.", "With spin–orbit coupling a gap in r²SCAN+rVV10 is usually too narrow, so it needn't be nearer the real one than the gap without."], "caution": "Some of these results are doubtful; see the notes after them.", "values": {"surface_energy_J_per_m2": null, "ionisation_energy_eV": null, "electron_affinity_eV": null}, "structure": {"cell": {"a": 9.084}, "sites": [["Cs", "4a", 0, 0, 0], ["Cs", "8c", 0.25, 0.25, 0.25], ["Sb", "4b", 0.5, 0.5, 0.5]], "relaxed_in": "r²SCAN+rVV10", "starting_structure": "a calculated one from the Materials Project", "slab": {"atoms": 32, "thickness_A": 21.0, "surface_cell": {"a": 6.42, "b": 11.13, "gamma": 90.0}}}, "ground_state": {"method": "r²SCAN+rVV10", "program": "dft", "energy_above_hull_meV_per_atom": 5, "magnetic_order": "none"}, "notes_on_the_results": {"notes": ["Those differ slightly, which adds to the error of any difference between the runs, and can by itself fail a check.", "More than 3.5 Å below the face, neighbouring atoms move 0.6 Å against each other as the slab relaxes, so it may no longer be a piece of this crystal. So its figures are unreliable, and none is given as a value.", "The remaining notes are on the crystal's structure and ground state.", "The crystal lies 5 meV per atom above another structure of this formula, one from our own calculations in space group Pmmn."], "on_the_method": {"known_error": "None applies, since it gives no value."}}, "run_times": {"this_property": ["The learned potential PET-OMat, first guess at the structure, which DFT may not use (4 atoms): 8 s on 4 vCPUs (AMD EPYC).", "The learned potential PET-OMat, screening and relaxations of candidate slabs, 3 runs (at most 128 atoms): from 41 s (1 face) to 1.9 min (9 faces) on 16 vCPUs, summing to 4.0 min.", "r²SCAN+rVV10 relaxation in a fixed cell, 7 runs (cell with vacuum): from 25 s (24 atoms, 6 k-points, 7 steps) to 2.1 min (40 atoms, 16 k-points, 7 steps) on 16 vCPUs, summing to 7.1 min.", "r²SCAN+rVV10 single point, 6 runs: from 12 s (8 atoms, 540 k-points) to 2.2 min (32 atoms, 45 k-points, cell with vacuum) on 16 vCPUs, summing to 6.1 min.", "r²SCAN+rVV10 single point, 3 runs: from 11 s (4 atoms, 72 k-points) to 88 s (4 atoms, 1,080 k-points) on 4 vCPUs (Intel Xeon), summing to 2.3 min.", "r²SCAN+rVV10 single point with band energies (32 atoms, 15 k-points, bands at 14 k-points, cell with vacuum): 66 s on 16 vCPUs (Intel Xeon).", "r²SCAN+rVV10 single point with band energies, 2 runs (4 atoms, bands at 1 k-point): 7 s (5×5×5 k-mesh) and 7 s (4×4×4 k-mesh) on 4 vCPUs (Intel Xeon).", "r²SCAN+rVV10 single point, 4 runs (cell with vacuum): from 61 s (24 atoms, 9 k-points) to 4.9 min (32 atoms, 45 k-points) on 16 vCPUs, summing to 11 min.", "r²SCAN+rVV10 single point with band energies (40 atoms, 36 k-points, bands at 12 k-points, cell with vacuum): 5.4 min on 16 vCPUs (Intel Xeon).", "HSE06 single point with band energies (4 atoms, 5×5×5 k-mesh, bands at 2 k-points): 13 s on 16 vCPUs (Intel Xeon).", "HSE06 single point (24 atoms, 9 k-points, cell with vacuum): 2.5 min on 16 vCPUs (Intel Xeon).", "r²SCAN+rVV10 relaxation in a fixed cell (32 atoms, 36 k-points, cell with vacuum, 25 steps): 62 min on 16 vCPUs (Intel Xeon).", "Together these used 27 vCPU-hours.", "These runs were for 3 cuts of its faces together."]}}